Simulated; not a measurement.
{"material": "amorphous SiO₂/largely crystalline HfO₂ with an oxide layer of 50% Sc and 50% Zr", "family": "dipole layers between amorphous silica and largely crystalline hafnia", "design": {"dopant": "Sc", "codopant": "Zr", "share": 50}, "added_cations_1e14_per_cm2": {"Sc": 3.63, "Zr": 3.63}, "method": "Learned potentials made this structure. NEP89 quenched the two films, and PET-MAD relaxed them, and then, with every mass set to 25 u, melted the middle of the stack at 5000 K, held it at 3200 K for 4.5 ps, cooled it to 1400 K in 9 ps and then to 100 K, and relaxed it. r²SCAN at 500 eV (PAW, Γ point, dipole correction) then relaxed it for up to 12 steps, towards 0.12 eV/Å. Atoms tagged 0 stayed where the potentials put them, and those tagged 2 moved as one body. The undoped stacks' and crystalline oxides' values were calculated beforehand in the DFT code, with the same PAW files. A threshold shift is the vacuum step of a blank, which is the same stack with a layer of HfO₂, less this stack's.", "check_against_measurements": "This method missed its check: for six elements, differences between mean shifts were 0.32 V off, where 0.25 was allowed and predicting no change gives 0.44. That supports a large change's direction, and not its size. The other quantities are unchecked. Measured with Sc alone, in other stacks: −0.05 V for a whole film of its oxide, with fixed charge taken out (Adachi et al., ECS Transactions 11(4), 157, 2007). No measured shift was compared for Zr.", "limits": "There is no silicon channel, gate metal or fixed charge, and the layer was put at the interface by hand. The potentials have no explicit long-range electrostatics. PET-MAD's energies favour large dipoles more than r²SCAN's do, so it probably exaggerates differences between layers. The slab's free faces can set its gap. The melt's height is fixed by an assumed volume for each oxide, which the added thickness mostly repeats.", "note": "This is one small glass. Its step scatters from glass to glass by 0.6 to 1.2 V, depending on the layer, so only the mean of many is a prediction. A state's shares are as the DFT code divides it among the atoms, and another division would give other shares.", "zero_of_the_shifts": "The blank only adds HfO₂ to HfO₂, which should shift nothing, yet its vacuum step lies 0.26 ± 0.05 V from that of the stack with no layer, for an unknown cause. So the zero of these shifts is unsure by about that much, and those from the blank were mostly more negative than the measured ones. This layer's mean shift is negative from the blank and positive from the stack with no layer, so the calculation doesn't show which way it moves a threshold.", "threshold_shift_of_all_cells_V": {"mean": -0.01, "standard_error": 0.059, "cells": 127, "mean_from_the_stack_with_no_layer": 0.251}, "r2SCAN": {"vacuum_step_hafnia_less_silica_eV": -1.436, "slab_gap_eV": 4.147, "highest_filled_state_shares": {"O": 0.94, "Si": 0.02, "Hf": 0.01, "Zr": 0.01, "Sc": 0.02}, "lowest_empty_state_shares": {"O": 0.43, "Si": 0.0, "Hf": 0.42, "Zr": 0.05, "Sc": 0.1}, "threshold_shift_V": -0.393, "largest_force_left_eV_per_angstrom": 0.102, "dopants": {"Sc": {"effective_coordination_number": 4.78, "oxygen_bond_angstrom": 2.054, "share_of_its_oxygens_on_Si": 0.39, "share_of_its_oxygens_on_Hf": 0.67}, "Zr": {"effective_coordination_number": 4.97, "oxygen_bond_angstrom": 2.059, "share_of_its_oxygens_on_Si": 0.26, "share_of_its_oxygens_on_Hf": 0.63}}, "Si_O_Si_bridges": 42, "oxygens_on_one_Si": 12, "O_O_bonds": 0}, "structure_from_the_learned_potentials": {"cell_angstrom": [10.5, 10.5, 29.0], "elements": "O O Si O O Si O O O O Si Si O Si O O Si Si Si O Si O O O Si Si O O O O Si Si O O O O Si O O O O O Si O Si Si O Si O O O O Si O O O O O O O O Si O Si Si Si O O Si O O O O O Hf O O O O O O Hf Hf Hf Hf O Hf Hf O O O O O O O Hf O Hf O O O O O O Hf O Hf Hf O O Hf O Hf O O O O O Hf Hf Hf O O Hf O O O Hf O O O Hf Hf O O Hf O O O O Hf Hf O O O O Zr Zr O O Sc Zr Zr O O O O O Sc O O O Sc Sc O O", "tags": "1001110011011110011100101001010001101000000101000011000101100111111101012112212121111221111122222121122112221122212211111111222211122122121122221111111111111111111111", "positions_angstrom": [[8.01, 4.404, 12.034], [4.109, 6.675, 7.437], [1.584, 4.051, 7.96], [9.9, 10.307, 11.387], [5.779, 5.625, 11.412], [0.014, 5.137, 15.13], [2.352, 7.379, 5.684], [8.678, 5.124, 7.577], [9.192, 0.756, 13.993], [8.88, 3.609, 9.676], [1.629, 8.667, 6.404], [6.781, 5.355, 12.662], [1.839, 10.203, 12.358], [2.253, 8.16, 9.504], [7.336, 9.92, 12.212], [1.655, 8.47, 8.031], [7.398, 9.168, 8.493], [2.662, 5.411, 13.69], [8.361, 0.139, 11.118], [1.022, 2.214, 12.081], [3.836, 0.393, 6.262], [2.869, 3.189, 7.492], [1.029, 8.104, 18.382], [0.127, 3.354, 7.796], [2.657, 5.156, 10.467], [7.943, 5.652, 6.213], [7.91, 9.407, 5.393], [1.065, 8.441, 10.571], [6.96, 10.434, 7.573], [2.779, 6.678, 9.89], [5.672, 6.67, 7.857], [6.789, 10.482, 5.952], [5.194, 10.15, 5.712], [3.492, 9.185, 9.631], [4.849, 9.447, 13.056], [5.534, 3.272, 6.618], [0.574, 9.27, 11.847], [0.074, 8.82, 5.916], [6.182, 8.06, 8.552], [6.534, 6.389, 6.526], [7.602, 4.289, 5.341], [2.514, 9.981, 6.01], [3.943, 3.288, 6.263], [5.226, 0.269, 10.6], [9.007, 8.393, 6.119], [5.715, 0.061, 12.202], [3.984, 0.674, 7.868], [2.973, 6.073, 6.431], [8.116, 2.613, 7.244], [3.692, 1.853, 5.508], [0.438, 3.53, 15.268], [1.546, 4.401, 9.571], [9.042, 3.619, 8.092], [3.614, 4.779, 5.609], [7.008, 1.477, 5.308], [3.492, 1.486, 12.835], [8.846, 6.849, 5.566], [2.601, 5.137, 12.074], [6.348, 3.287, 10.329], [8.65, 8.45, 7.717], [5.913, 5.393, 8.825], [3.93, 0.242, 9.521], [8.205, 1.724, 11.241], [7.875, 3.257, 10.869], [2.275, 1.268, 11.801], [5.494, 4.643, 10.164], [6.101, 4.411, 13.796], [2.771, 1.155, 10.241], [7.038, 2.917, 6.078], [7.937, 9.848, 9.806], [1.665, 5.462, 7.182], [5.999, 1.405, 13.021], [0.356, 6.004, 23.686], [3.973, 1.499, 15.426], [2.795, 4.116, 19.36], [7.997, 7.746, 21.677], [5.276, 0.75, 21.872], [1.494, 3.875, 17.705], [8.041, 2.494, 23.631], [3.754, 9.44, 20.042], [0.351, 2.505, 23.691], [7.982, 9.077, 16.928], [7.865, 7.672, 19.655], [7.882, 4.348, 19.476], [5.383, 2.753, 17.755], [0.349, 9.507, 23.692], [6.749, 4.245, 23.259], [5.382, 7.69, 14.494], [6.69, 2.709, 19.358], [3.986, 6.013, 19.991], [9.453, 4.32, 18.221], [4.624, 9.223, 15.653], [7.997, 4.243, 21.673], [8.041, 9.491, 23.637], [5.276, 4.25, 21.869], [1.499, 7.756, 23.263], [0.026, 0.752, 21.875], [2.683, 7.613, 19.544], [2.747, 7.762, 21.676], [1.595, 2.305, 19.772], [9.08, 2.314, 19.935], [7.997, 0.742, 21.679], [5.276, 7.753, 21.871], [6.811, 4.618, 17.7], [2.322, 2.74, 15.993], [0.024, 7.755, 21.876], [4.161, 2.501, 22.158], [6.747, 7.746, 23.262], [8.907, 5.102, 14.954], [5.374, 0.674, 18.623], [1.497, 0.755, 23.266], [8.046, 5.99, 23.632], [9.412, 2.5, 22.16], [4.142, 2.65, 20.096], [5.6, 2.498, 23.686], [2.792, 9.507, 23.636], [7.951, 0.398, 17.693], [9.688, 9.233, 15.89], [5.359, 6.178, 18.137], [3.229, 0.925, 19.459], [0.002, 6.175, 18.26], [3.369, 2.249, 17.772], [3.138, 4.036, 14.564], [7.472, 0.822, 19.546], [2.748, 4.253, 21.673], [2.797, 6.005, 23.627], [2.794, 2.508, 23.634], [9.414, 5.999, 22.16], [1.535, 5.825, 19.527], [6.44, 8.378, 18.27], [3.857, 7.561, 17.923], [9.41, 9.502, 22.163], [6.746, 0.745, 23.263], [5.864, 6.486, 16.099], [5.604, 5.999, 23.683], [4.164, 6.002, 22.154], [6.641, 6.044, 19.728], [0.026, 4.25, 21.875], [9.206, 6.093, 20.045], [1.99, 9.169, 15.271], [1.502, 4.253, 23.261], [4.16, 9.502, 22.161], [5.599, 9.498, 23.689], [2.747, 0.759, 21.679], [1.077, 5.664, 13.995], [8.882, 7.504, 17.904], [3.281, 10.406, 14.385], [0.096, 2.55, 18.492], [1.555, 1.237, 14.879], [4.256, 4.517, 17.927], [4.992, 2.679, 14.087], [1.041, 9.607, 16.87], [8.86, 9.403, 13.968], [8.579, 9.554, 19.981], [2.757, 10.221, 17.846], [7.208, 8.885, 15.115], [0.403, 6.068, 16.382], [10.365, 8.448, 13.026], [7.051, 4.791, 15.634], [6.935, 6.795, 13.385], [0.415, 1.031, 17.35], [3.747, 6.598, 14.004], [0.109, 2.077, 13.825], [4.622, 9.42, 17.631], [6.077, 2.951, 15.913], [3.958, 4.265, 10.097]]}, "structure_after_r2SCAN": {"cell_angstrom": [10.5, 10.5, 29.0], "elements": "O O Si O O Si O O O O Si Si O Si O O Si Si Si O Si O O O Si Si O O O O Si Si O O O O Si O O O O O Si O Si Si O Si O O O O Si O O O O O O O O Si O Si Si Si O O Si O O O O O Hf O O O O O O Hf Hf Hf Hf O Hf Hf O O O O O O O Hf O Hf O O O O O O Hf O Hf Hf O O Hf O Hf O O O O O Hf Hf Hf O O Hf O O O Hf O O O Hf Hf O O Hf O O O O Hf Hf O O O O Zr Zr O O Sc Zr Zr O O O O O Sc O O O Sc Sc O O", "tags": "1001110011011110011100101001010001101000000101000011000101100111111101012112212121111221111122222121122112221122212211111111222211122122121122221111111111111111111111", "positions_angstrom": [[7.903, 4.412, 12.01], [4.109, 6.675, 7.437], [1.584, 4.051, 7.96], [9.806, 10.293, 11.397], [5.67, 5.603, 11.383], [-0.203, 5.121, 15.009], [2.352, 7.379, 5.684], [8.678, 5.124, 7.577], [9.019, 0.688, 13.916], [8.839, 3.594, 9.674], [1.629, 8.667, 6.404], [6.665, 5.352, 12.635], [1.745, 10.197, 12.299], [2.214, 8.164, 9.515], [7.218, 9.926, 12.17], [1.655, 8.47, 8.031], [7.398, 9.168, 8.493], [2.493, 5.384, 13.651], [8.278, 0.16, 11.121], [0.864, 2.186, 11.959], [3.836, 0.393, 6.262], [2.869, 3.189, 7.492], [0.759, 8.188, 18.242], [0.127, 3.354, 7.796], [2.604, 5.155, 10.45], [7.943, 5.652, 6.213], [7.91, 9.407, 5.393], [0.984, 8.437, 10.538], [6.96, 10.434, 7.573], [2.74, 6.686, 9.908], [5.672, 6.67, 7.857], [6.789, 10.482, 5.952], [5.194, 10.15, 5.712], [3.452, 9.188, 9.658], [4.709, 9.441, 12.961], [5.534, 3.272, 6.618], [0.48, 9.243, 11.824], [0.074, 8.82, 5.916], [6.182, 8.06, 8.552], [6.534, 6.389, 6.526], [7.602, 4.289, 5.341], [2.514, 9.981, 6.01], [3.943, 3.288, 6.263], [5.164, 0.313, 10.567], [9.007, 8.393, 6.119], [5.606, 0.064, 12.164], [3.984, 0.674, 7.868], [2.973, 6.073, 6.431], [8.116, 2.613, 7.244], [3.692, 1.853, 5.508], [0.201, 3.509, 15.136], [1.493, 4.408, 9.56], [9.042, 3.619, 8.092], [3.614, 4.779, 5.609], [7.008, 1.477, 5.308], [3.35, 1.527, 12.752], [8.846, 6.849, 5.566], [2.513, 5.072, 12.046], [6.286, 3.266, 10.286], [8.65, 8.45, 7.717], [5.913, 5.393, 8.825], [3.871, 0.247, 9.501], [8.147, 1.746, 11.277], [7.804, 3.264, 10.847], [2.145, 1.273, 11.718], [5.432, 4.625, 10.127], [5.941, 4.405, 13.74], [2.675, 1.144, 10.175], [7.038, 2.917, 6.078], [7.905, 9.866, 9.802], [1.665, 5.462, 7.182], [5.86, 1.389, 13.022], [0.021, 6.076, 23.566], [3.743, 1.478, 15.353], [2.487, 4.184, 19.239], [7.661, 7.817, 21.557], [4.94, 0.822, 21.752], [1.234, 3.896, 17.573], [7.705, 2.565, 23.511], [3.452, 9.507, 19.929], [0.015, 2.576, 23.571], [7.753, 9.192, 16.832], [7.564, 7.749, 19.531], [7.606, 4.414, 19.359], [5.11, 2.795, 17.686], [0.014, 9.578, 23.572], [6.413, 4.316, 23.138], [5.199, 7.689, 14.402], [6.402, 2.778, 19.296], [3.673, 6.077, 19.878], [9.173, 4.396, 18.092], [4.43, 9.221, 15.538], [7.661, 4.314, 21.553], [7.705, 9.562, 23.517], [4.94, 4.321, 21.748], [1.163, 7.827, 23.143], [-0.31, 0.824, 21.755], [2.4, 7.683, 19.411], [2.411, 7.833, 21.556], [1.278, 2.349, 19.628], [8.8, 2.394, 19.809], [7.661, 0.813, 21.559], [4.94, 7.825, 21.75], [6.525, 4.642, 17.619], [2.046, 2.678, 15.905], [-0.312, 7.826, 21.756], [3.825, 2.572, 22.038], [6.411, 7.817, 23.141], [8.69, 5.1, 14.821], [5.15, 0.732, 18.5], [1.161, 0.826, 23.146], [7.71, 6.061, 23.512], [9.076, 2.571, 22.04], [3.833, 2.71, 19.975], [5.264, 2.57, 23.566], [2.456, 9.578, 23.516], [7.811, 0.521, 17.602], [9.478, 9.252, 15.823], [5.066, 6.213, 18.016], [2.914, 0.992, 19.343], [-0.297, 6.281, 18.122], [3.115, 2.272, 17.67], [2.934, 4.02, 14.535], [7.216, 0.906, 19.432], [2.412, 4.324, 21.552], [2.461, 6.076, 23.507], [2.459, 2.58, 23.514], [9.078, 6.07, 22.039], [1.241, 5.892, 19.364], [6.194, 8.499, 18.14], [3.606, 7.632, 17.819], [9.074, 9.573, 22.043], [6.41, 0.816, 23.143], [5.651, 6.496, 16.009], [5.268, 6.07, 23.562], [3.828, 6.073, 22.034], [6.346, 6.122, 19.599], [-0.31, 4.321, 21.754], [8.909, 6.171, 19.92], [1.813, 9.174, 15.157], [1.166, 4.324, 23.141], [3.824, 9.574, 22.041], [5.263, 9.57, 23.569], [2.411, 0.83, 21.559], [0.896, 5.641, 13.903], [8.595, 7.581, 17.784], [3.11, 10.404, 14.26], [-0.196, 2.614, 18.318], [1.35, 1.218, 14.68], [3.97, 4.561, 17.833], [4.802, 2.675, 14.039], [0.835, 9.684, 16.706], [8.696, 9.336, 13.88], [8.307, 9.62, 19.887], [2.521, 10.269, 17.727], [7.015, 8.905, 15.028], [0.142, 6.071, 16.264], [10.264, 8.406, 12.986], [6.844, 4.787, 15.578], [6.796, 6.809, 13.334], [0.315, 1.186, 17.097], [3.56, 6.589, 13.948], [-0.112, 2.059, 13.671], [4.382, 9.491, 17.51], [5.842, 2.964, 15.856], [3.895, 4.266, 10.034]]}, "run_times": ["melt and quench of 2 cells with the learned potential PET-MAD, 64 runs (166 atoms): 2,042 to 5,586 s each on 4 vCPUs (AMD EPYC, Intel Xeon).", "r²SCAN relaxation, 128 runs (166 atoms): 121 to 901 s each on 16 vCPUs (AMD EPYC, Intel Xeon).", "HSE06 single point, 4 runs (166 atoms): 577 to 1,641 s each on 16 vCPUs (AMD EPYC, Intel Xeon)."]}